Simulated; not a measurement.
{"property": "segregation of a dopant, solute or vacancy to a planar fault", "host": "Ag", "host_structure": "fcc", "fault": "intrinsic stacking fault on (1 1 1)", "guest": "Hf on a site of Ag", "series": ["Guests on sites of Ag at the intrinsic stacking fault on (1 1 1) in fcc Ag"], "definition": "A segregation energy is that of the cell with the guest at a site, less that with it at the reference, 13.1 Å from the fault's middle. A negative one means that the fault binds the guest.", "method": "r²SCAN in VASP 6.6.1, with plane waves and PAW, in a fixed periodic cell of 132 sites, in which the faults lie 26 Å apart and the guest 10.1 Å from its images. The learned potential PET-MAD, which knows no charge, relaxed 15 starts, with the guest or its neighbours pushed off each site. r²SCAN relaxed every atom, from each ideal site, with no shake to break a start's symmetry. It took the PAW files Ag and Hf_sv_GW, and our own optimiser moved the atoms. Any Bader charges are critic2's, on VASP's grid, and any moments are within the PAW spheres. The plane waves had a cutoff of 390 eV, with Gaussian smearing of 0.2 eV, and energies are taken to zero width. It was relaxed on 4×4×1 k-points, and its energy is on 6×6×2. Each final structure was run with and without spin, on the coarser mesh, and the lower state kept. PBEsol and RPBE repeated the main sites as single points on r²SCAN's structures, at 390 and 390 eV. The structures were scaled by 0.987 for PBEsol and 1.026 for RPBE, which brings the pure host to that functional's own volume. There is no spin–orbit coupling, and no vibration or temperature. Neighbours are listed out to 3.54 Å, or to 1.22 times the nearest one's distance if that is more. The clean fault's and the perfect crystal's values are from smaller cells, with their own meshes and cutoffs.", "known_errors": "No segregation energy has been checked directly. The changes that they imply in an intrinsic fault's energy missed their check against four measured alloys of Cu and Ag, with 5 to 10% of solute: all fell, as measured, but the median error was 75% (8 mJ/m²), and the three of Cu fell too far. Wider or longer cells, or denser k-meshes, moved the energies of ten substitutional solutes in nonmagnetic elemental metals by 0.005 eV (5%) on average, and at most by 0.02. Larger cells weren't tried in compounds. A search with three times the starts and no symmetry changed one of 13 cases drawn at random, none of them an interstitial, by over 0.01 eV. That was Ni in TiN, by 0.06, which can leave its site in several directions. A metal's expansion is an estimate, corrected by the finer mesh's stress and a guessed stiffness, and can differ by 0.05 Å from its relaxed structure's. Any checks and tests that are quoted were made in another program, our DFT code, on like cells. On six nonmagnetic solutes in metals, the two programs' segregation energies differed on average by 0.005 eV (6%) in r²SCAN, and 0.006 (9%) in PBEsol and RPBE.", "segregation_energy_on_the_site_nearest_the_fault's_middle_eV": {"r2SCAN": 0.027, "PBEsol": 0.025, "RPBE": 0.021}, "agreement": "The methods agree on the sign. They span 0.006, or 25% of their mean size.", "lowest_site_near_the_fault": {"height_ang": -3.57, "segregation_energy_eV": {"r2SCAN": 0.006, "PBEsol": 0.002, "RPBE": 0.004}}, "sites": [{"height_ang": -1.19, "segregation_energy_eV": {"r2SCAN": 0.027, "PBEsol": 0.025, "RPBE": 0.021}, "r2SCAN": {"without_the_guest": {"stacking": "hexagonal", "neighbours_ang": "9 Ag at 2.905, 3 Ag at 2.912"}, "neighbours_ang": "6 Ag at 2.909, 6 Ag at 2.921", "move_off_the_site_ang": 0.0, "bader_charge_e": 1.6, "segregation_on_the_coarser_mesh_eV": 0.034}}, {"height_ang": -3.57, "segregation_energy_eV": {"r2SCAN": 0.006, "PBEsol": 0.002, "RPBE": 0.004}, "r2SCAN": {"without_the_guest": {"stacking": "cubic", "neighbours_ang": "12 Ag at 2.905"}, "neighbours_ang": "6 Ag at 2.910, 6 Ag at 2.916", "move_off_the_site_ang": 0.0, "bader_charge_e": 1.6, "segregation_on_the_coarser_mesh_eV": 0.01}}, {"height_ang": -5.94, "segregation_energy_eV": {"r2SCAN": 0.009}, "r2SCAN": {"without_the_guest": {"stacking": "cubic", "neighbours_ang": "12 Ag at 2.904"}, "neighbours_ang": "6 Ag at 2.909, 6 Ag at 2.915", "move_off_the_site_ang": 0.0, "bader_charge_e": 1.6, "segregation_on_the_coarser_mesh_eV": 0.014}}, {"height_ang": -10.68, "segregation_energy_eV": {"r2SCAN": 0.002}, "r2SCAN": {"without_the_guest": {"stacking": "cubic", "neighbours_ang": "12 Ag at 2.904"}, "neighbours_ang": "6 Ag at 2.908, 6 Ag at 2.915", "move_off_the_site_ang": 0.0, "bader_charge_e": 1.6, "segregation_on_the_coarser_mesh_eV": 0.001}}, {"height_ang": -13.05, "role": "the reference", "stands_at_eV": 0.0, "r2SCAN": {"without_the_guest": {"stacking": "cubic", "neighbours_ang": "12 Ag at 2.904"}, "neighbours_ang": "12 Ag at 2.911", "move_off_the_site_ang": 0.0, "bader_charge_e": 1.6}}], "change_in_the_fault's_energy_for_each_percent_of_those_sites_mJ_per_m2": {"about": "It's an estimate for dilute guests spread at random, with no segregation. One part sums the energies on the 6 atomic planes of Ag nearest the fault, and is uncertain by about 0.7, from the reference alone. The other is from the clean fault's energies in our DFT code under biaxial strains of ±2%, as each per cent changes the lattice by +0.059%, taken as alike along all axes.", "r2SCAN": 2.0, "its_parts": {"from_the_sites": 1.9, "from_the_lattice": 0.1}}, "relaxation_volume_at_the_reference_from_the_cell's_pressure_r2SCAN_ang3": 3.1, "clean_fault_r2SCAN": {"energy_mJ_per_m2": 19.3, "expansion_along_the_normal_ang": 0.02, "volume_for_each_site_ang3": 17.33}, "perfect_crystal_r2SCAN": {"space_group": "Fm-3m (225)", "unstrained_cell_to_which_the_indices_refer": {"a_ang": 4.106, "b_ang": 4.106, "c_ang": 4.106, "alpha": 90.0, "beta": 90.0, "gamma": 90.0}, "bulk_modulus_at_fixed_shape_and_sites_GPa": 103}, "structures_r2SCAN": {"about": "The atoms are those nearest the guest, in Å from it, with z along the fault's normal.", "cell_ang": [[8.711, -5.029, 0.0], [0.0, 10.058, 0.0], [0.0, 0.0, 26.105]], "at_a_height_of_-1.19_ang": ["Hf 0.000 0.000 0.000", "Ag 1.462 2.516 0.001", "Ag 2.909 0.008 0.001", "Ag -1.448 -2.524 0.001", "Ag 1.448 -2.524 0.001", "Ag -2.909 0.008 0.001", "Ag -1.462 2.516 0.001", "Ag 1.455 0.840 -2.387", "Ag 0.000 -1.680 -2.387", "Ag -1.455 0.840 -2.387", "Ag 1.455 0.840 2.392", "Ag 0.000 -1.680 2.392", "Ag -1.455 0.840 2.392", "Ag -2.895 -1.671 -2.372", "Ag 2.895 -1.671 -2.372", "Ag 0.000 3.343 -2.372", "Ag -2.894 -1.671 2.382", "Ag 2.894 -1.671 2.382", "Ag 0.000 3.342 2.382", "Ag 0.000 0.000 4.763", "Ag -4.349 -2.511 0.002", "Ag 0.000 5.022 0.002", "Ag 4.349 -2.511 0.002", "Ag 1.449 -4.201 -2.382", "Ag -2.913 3.355 -2.382", "Ag -1.453 -0.839 -4.756", "Ag 0.000 1.677 -4.756", "Ag 1.453 -0.839 -4.756", "Ag 1.450 -4.199 2.388", "Ag -2.912 3.355 2.388"], "at_the_reference": ["Hf 0.000 0.000 0.000", "Ag 1.454 2.519 0.000", "Ag 2.909 0.000 0.000", "Ag -1.454 -2.519 0.000", "Ag 1.454 -2.519 0.000", "Ag -2.909 0.000 0.000", "Ag -1.454 2.519 0.000", "Ag 1.456 0.841 -2.380", "Ag -1.456 -0.841 2.380", "Ag 1.456 -0.841 2.380", "Ag 0.000 -1.681 -2.380", "Ag 0.000 1.681 2.380", "Ag -1.456 0.841 -2.380", "Ag 2.902 1.676 2.376", "Ag -2.902 -1.676 -2.376", "Ag 0.000 -3.351 2.376", "Ag 2.902 -1.676 -2.376", "Ag -2.902 1.676 2.376", "Ag 0.000 3.351 -2.376", "Ag 0.000 5.029 0.000", "Ag -4.355 2.515 0.000", "Ag 2.908 -3.355 2.377", "Ag 1.452 -4.196 -2.377", "Ag -1.452 4.196 2.377", "Ag -2.908 3.355 -2.377", "Ag 1.452 0.839 4.749", "Ag -1.452 -0.839 -4.749", "Ag 0.000 -1.677 4.749", "Ag 1.452 -0.839 -4.749", "Ag -1.452 0.839 4.749"]}, "run_times": ["r²SCAN relaxation of the perfect crystal, in VASP (1 atoms): 360 s on 16 vCPUs (AMD EPYC).", "r²SCAN relaxation of a fault, with single points of it and of the perfect crystal, in VASP (11 atoms): 1,872 s on 32 vCPUs (AMD EPYC).", "a search of a guest's sites and forms on the learned potential PET-MAD (132 atoms): 55 s on 16 vCPUs (AMD EPYC).", "r²SCAN runs of the wide cell without a guest, in VASP, 2 runs (132 atoms): 4,562 to 11,358 s each on 32 vCPUs (AMD EPYC, Intel Xeon).", "r²SCAN relaxation and single point of a guest at one site, in VASP, 5 runs (132 atoms): 7,507 to 18,288 s each on 32 vCPUs (AMD EPYC, Intel Xeon).", "PBEsol search for the perfect crystal's volume, in VASP (1 atoms): 79 s on 16 vCPUs (AMD EPYC).", "PBEsol single points on r²SCAN's structures, in VASP, 3 runs (132 atoms): 3,620 to 6,243 s each on 32 vCPUs (AMD EPYC).", "RPBE search for the perfect crystal's volume, in VASP (1 atoms): 108 s on 16 vCPUs (AMD EPYC).", "RPBE single points on r²SCAN's structures, in VASP, 3 runs (132 atoms): 5,653 to 7,833 s each on 32 vCPUs (AMD EPYC)."]}